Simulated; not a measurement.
{"formula": "NdScO3", "space_group": "Pnma", "property": "relaxed structure and ground state", "method": {"name": "BEEF-vdW", "program": "VASP 6.6.1", "in_general": "The crystal is relaxed with density functional theory in VASP, a plane-wave PAW code, using BEEF-vdW, a nonlocal van der Waals functional that was trained on molecules, solids and surfaces, with spin. DFT starts from a learned potential's guess (PET-MAD or PET-OMat) where that lies near the starting structure, and from the starting structure too where the guess goes far. A few collinear magnetic orders are tried wherever a moment survives, and the relaxation keeps the starting symmetry unless such an order lowers it. All this is at 0 K, for perfectly ordered crystals, without zero-point energy, spin–orbit coupling or a Hubbard U. VASP gives the energies, forces and stresses, and our own optimiser moves the atoms and the cell, with the stress corrected for the finite cutoff.", "caveats": ["Holding 4f in the core can leave false steps in formation energy against La and Lu, which keep it in the valence. We haven't measured them in BEEF-vdW. A frozen 4f shell overstates the lanthanides' contraction. In our r²SCAN tests against measured cells, insulators' volumes were typically 2% too large with Pr or Nd and 1 to 2% too small with Dy to Tm, against 0.5% too large with Y, La or Lu.", "Our PAW files hold the 4f electrons of Nd in the core, as those of a trivalent ion, so its 4f moments and levels are left out unless a method treats that shell by name."]}, "notes": ["Nd is calculated as trivalent, with its 4f electrons held in the core, so their moment and levels are left out.", "Holding 4f in the core can leave false steps in formation energy against La and Lu, which keep it in the valence. We haven't measured them in BEEF-vdW. A frozen 4f shell overstates the lanthanides' contraction. In our r²SCAN tests against measured cells, insulators' volumes were typically 2% too large with Pr or Nd and 1 to 2% too small with Dy to Tm, against 0.5% too large with Y, La or Lu."], "structure": {"cell": {"a": 5.847, "b": 8.099, "c": 5.623}, "sites": [["Nd", "4c", 0.0552, 0.25, 0.485], ["Sc", "4a", 0, 0, 0], ["O", "4c", 0.4587, 0.25, 0.6096], ["O", "8d", 0.1994, 0.5577, 0.6984]], "relaxed_in": "BEEF-vdW", "starting_structure": "a measured one from the Crystallography Open Database", "before_relaxation": {"space_group": "Pnma", "cell": {"a": 5.777, "b": 8.007, "c": 5.581}, "sites": [["Nd", "4c", 0.0526, 0.25, 0.4872], ["Sc", "4a", 0, 0, 0], ["O", "4c", 0.4573, 0.25, 0.6056], ["O", "8d", 0.1961, 0.5573, 0.6983]]}}, "values": {"volume_Å3_per_atom": 13.31, "density_g_per_cm3": 5.92, "formation_energy_eV_per_atom": -3.521, "band_gap_eV": 4.35, "least_direct_gap_eV": 4.35, "magnetic_order_without_4f_moments": "none"}, "measured": ["Measured at an unlisted temperature: a = 5.777 Å, b = 8.007 Å and c = 5.581 Å (Liferovich and Mitchell, Journal of Solid State Chemistry 177, 2188, 2004; COD 1532827). The relaxed volume is 3.1% larger. In the measured cell, the relaxed fractional coordinates put every atom within 0.03 Å of its measured place."], "notes_on_the_results": {"notes": ["Relaxed NdScO₃: space group Pnma, 20 atoms in the primitive cell, 13.31 Å³ per atom, 5.92 g/cm³", "Neighbours: Nd has 8 O at 2.35 to 2.89 Å [1 more O at 3.39 Å]. Sc has 6 O (2 at 2.11 and 4 at 2.13 Å) [ScO₆ octahedron]. O1 has 2 Sc at 2.13 Å (144° apart) and 2 Nd at 2.35 and 2.46 Å. O2 has 2 Sc at 2.11 and 2.13 Å (146° apart) and 3 Nd (1 at 2.39, 1 at 2.66 and 1 at 2.89 Å). The shortest Nd–Sc distance is 3.30 Å and Nd–Nd 3.94 Å.", "Formation energy: −3.521 eV per atom, from double hcp Nd (space group P6_3/mmc), hcp Sc (space group P6_3/mmc, ferromagnetic in BEEF-vdW, unlike the real metal) and O₂ molecules.", "Magnetism: no moments survive from a start with parallel spins. Nd's 4f moment is left out, since its 4f electrons are held in the core.", "Band gap (BEEF-vdW): 4.35 eV, direct, at Γ."]}, "run_times": {"this_calculation": ["The learned potential PET-OMat, first guess at the structure, which DFT may not use (20 atoms): 8 s on 4 vCPUs (AMD EPYC).", "VASP, BEEF-vdW single point, 2 runs (20 atoms): 71 s (24 k-points, spin-polarised, light settings) and 2.7 min (72 k-points) on 32 vCPUs.", "The learned potential PET-OMat, finite-difference Hessian to precondition DFT's relaxation (20 atoms): 13 s on 4 vCPUs (AMD EPYC).", "VASP, BEEF-vdW relaxation (20 atoms, 24 k-points, 3 steps): 3.7 min on 32 vCPUs (Intel Xeon).", "VASP, BEEF-vdW single point with band energies (20 atoms, 36 k-points, bands at 76 k-points): 4.7 min on 32 vCPUs (AMD EPYC).", "Together these used 6.6 vCPU-hours."]}}